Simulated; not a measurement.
{"material": "amorphous As₁₀Se₉₀", "family": "infrared chalcogenide glasses", "design": {"base": "Se", "second": "As", "second_percent": 10, "third": null, "third_percent": 0, "fourth": null, "fourth_percent": 0}, "nominal_atomic_percent": {"As": 10.0, "Se": 90.0}, "method": "One cell of this glass, which learned potentials quenched from the melt and DFT then relaxed. One cell's values scatter about the glass's. The melts were cooled under a load, which was chosen to bring six trial glasses near their measured densities. So fast a quench leaves more disorder than a real glass has, and the composition may really crystallise or unmix. VASP then calculated the cells in r²SCAN+rVV10 at one k-point, without spin. A cell counts as relaxed if no force is over 0.15 eV/Å. A learned potential proposes how the ions follow a strain or a field, and directions in which it slides are pinned. That can leave one cell's modulus a fifth too high. The moduli are Voigt's averages, an upper bound. Neighbours are counted within 0.4 Å of the sum of their covalent radii but not across four-membered rings, and their means are over the atoms. The mean bond length averages each kind of bond's median. The formation energy is from the elements' crystals and molecules, whose runs had their own cutoff and k-meshes, with no correction. The electrons' responses are plain r²SCAN's. The spectrum is of independent electrons on a finer mesh, with the empty bands raised by HSE06's shift. Tauc's line is fitted where α is 100,000 to 400,000 per cm. The index is at 1550 nm, from that spectrum alone. The index leaves out the defects' absorption, below the Tauc gap or under 0.25 eV in r²SCAN. A nearly gapless cell's index can be a fifth from the others'.", "check_against_measurements": {"summary": "Against measurements on chalcogenide films and glasses, this method's mean error, and its root-mean-square error in a change, were: density 3% low and 4% (32 cases, and 1 with no value); Young's modulus 14% low and 20% (32 cases); index 7% high and 11% (18 cases); dielectric constant κ 4% high and 24% (8 cases, and 2 with no value); Tauc gap 22% low and 29% (27 cases). Over amorphous materials of all sorts, they were 1% high and 2% for 50 bond lengths, and 1% high and 13% for 53 coordination numbers. Between like materials the Tauc gap did no better than predicting no change. There were too few cases to judge dielectric constant κ. No formation energy or thermal conductivity was compared.", "properties": {"density": {"bar": "met", "least_change_taken_as_resolved": "10%"}, "Young's modulus": {"bar": "missed, with an error in a change of 20%, against a bar of 13% and 44% for predicting no change", "least_change_taken_as_resolved": "22%"}, "refractive index": {"bar": "missed, with an error in a change of 11%, against a bar of 3.5% and 22% for predicting no change", "least_change_taken_as_resolved": "13%"}, "mean bond length": {"bar": "missed, with an error in a change of 2.7% among films, against a bar of 2% and 22% for predicting no change", "least_change_taken_as_resolved": "4%"}, "mean coordination number": {"bar": "missed, with an error in a change of 13% (15% among films), against a bar of 10% and 69% for predicting no change", "least_change_taken_as_resolved": "17%"}}, "failed": {"Tauc gap, between like materials": "an error in a change of 29%, against a bar of 9% and 24% for predicting no change"}}, "atoms_in_the_cell": {"As": 10, "Se": 90}, "density_g_per_cm3": 4.229, "youngs_modulus_gpa": 11.909, "mean_coordination": 2.1, "mean_bond_length_angstrom": 2.375, "formation_energy_ev_per_atom": 0.065, "static_dielectric_constant": 8.67, "refractive_index": 2.673, "tauc_gap_ev": 1.602, "bulk_modulus_gpa": 10.901, "shear_modulus_gpa": 4.518, "electronic_dielectric_constant": 7.132, "hse06_gap_between_levels_at_gamma_ev": 1.811, "failures": [], "structure_from_the_learned_potential": {"cubic_cell_side_angstrom": 14.485, "positions_angstrom": {"As": [[14.348, 8.747, 3.136], [4.585, 7.635, 14.246], [9.025, 7.079, 13.148], [14.068, 4.67, 8.133], [9.688, 4.459, 0.578], [1.174, 10.963, 10.278], [5.079, 0.562, 0.126], [2.478, 11.18, 3.402], [14.241, 1.977, 14.337], [3.11, 5.043, 1.116]], "Se": [[13.061, 6.592, 6.976], [13.369, 12.889, 1.851], [8.0, 10.05, 6.094], [5.07, 10.946, 0.771], [11.086, 8.094, 9.509], [9.386, 2.158, 4.252], [10.237, 0.184, 0.857], [14.028, 1.927, 5.561], [4.603, 11.312, 7.083], [2.575, 6.385, 5.788], [0.247, 10.876, 4.214], [11.348, 9.572, 7.709], [3.257, 1.584, 1.306], [4.442, 9.498, 5.657], [1.654, 7.508, 9.314], [9.72, 10.627, 1.338], [4.051, 3.66, 4.101], [12.042, 8.531, 3.791], [12.703, 2.847, 7.329], [4.461, 14.215, 4.14], [2.664, 12.918, 5.043], [4.355, 6.91, 2.021], [7.524, 3.475, 4.401], [6.424, 9.171, 14.427], [5.591, 5.246, 7.299], [11.896, 0.093, 2.469], [3.245, 14.222, 8.595], [13.647, 0.217, 12.777], [5.6, 14.251, 8.74], [1.432, 8.515, 14.476], [6.397, 10.621, 8.534], [3.223, 5.396, 7.826], [3.902, 1.731, 5.351], [7.306, 7.736, 10.321], [12.505, 4.92, 9.949], [14.12, 3.801, 12.697], [6.005, 3.047, 7.953], [9.585, 4.786, 12.684], [4.017, 11.537, 12.354], [7.665, 13.263, 1.821], [7.074, 7.009, 4.476], [9.465, 2.977, 9.277], [12.808, 2.818, 10.985], [2.404, 1.916, 8.28], [2.238, 8.64, 6.159], [10.871, 1.787, 13.638], [12.019, 5.091, 0.787], [11.331, 7.798, 12.942], [9.142, 0.924, 12.192], [5.86, 5.847, 13.148], [1.963, 4.313, 3.092], [9.859, 13.195, 5.337], [13.893, 9.306, 0.852], [0.575, 11.503, 12.539], [9.523, 0.784, 6.262], [10.508, 11.513, 8.711], [7.264, 3.336, 9.923], [2.192, 12.405, 1.309], [5.786, 2.384, 13.226], [13.375, 13.93, 9.275], [7.66, 12.222, 5.408], [0.091, 13.173, 7.414], [11.058, 11.448, 14.052], [6.587, 0.874, 1.986], [13.583, 5.837, 4.84], [6.361, 4.164, 0.227], [8.612, 8.693, 4.086], [5.896, 8.284, 8.566], [13.366, 14.189, 5.66], [1.141, 6.161, 0.145], [6.216, 12.173, 11.879], [3.293, 4.409, 10.961], [3.358, 9.988, 10.682], [6.088, 14.361, 11.048], [12.456, 3.616, 2.535], [2.038, 6.281, 11.4], [11.555, 4.642, 4.401], [9.189, 6.7, 9.316], [11.107, 10.658, 3.248], [14.453, 8.863, 10.289], [1.312, 13.738, 12.453], [6.192, 11.623, 2.734], [2.069, 2.416, 13.89], [9.954, 0.754, 10.05], [8.203, 5.352, 5.738], [8.735, 6.67, 1.017], [0.871, 14.248, 1.863], [1.656, 2.733, 10.324], [10.625, 9.947, 12.324], [12.247, 12.082, 10.191]]}}, "structure_relaxed_by_dft": {"cubic_cell_side_angstrom": 14.558, "positions_angstrom": {"As": [[14.096, 8.673, 3.084], [4.554, 7.551, 14.328], [9.169, 7.286, 13.42], [14.039, 4.71, 8.315], [9.647, 4.443, 0.609], [1.086, 10.901, 10.42], [5.011, 0.515, 0.121], [2.233, 11.1, 3.218], [14.28, 1.942, 14.43], [3.145, 4.913, 1.201]], "Se": [[13.421, 6.778, 7.141], [13.08, 13.054, 2.204], [8.024, 10.007, 5.979], [4.985, 10.973, 0.734], [11.216, 8.146, 9.415], [9.903, 2.225, 4.761], [10.018, 0.67, 0.748], [13.93, 2.267, 5.589], [4.574, 11.147, 7.101], [2.808, 6.284, 5.779], [0.004, 10.83, 4.106], [11.386, 9.826, 7.78], [3.246, 1.532, 1.382], [4.622, 9.513, 5.405], [1.72, 7.541, 9.41], [9.75, 10.799, 1.053], [3.904, 3.464, 4.356], [11.722, 8.617, 3.535], [12.538, 3.145, 7.306], [4.327, 14.033, 4.12], [2.538, 12.715, 4.983], [4.488, 6.764, 2.034], [8.151, 3.618, 4.247], [6.297, 9.214, 14.387], [5.795, 5.232, 7.404], [11.656, 0.328, 2.387], [3.224, 14.292, 8.748], [13.649, 0.192, 12.839], [5.576, 14.208, 8.707], [1.533, 8.467, 0.2], [6.363, 10.657, 8.553], [3.445, 5.531, 7.916], [3.613, 1.417, 5.375], [7.583, 7.85, 10.423], [12.442, 4.95, 10.141], [14.374, 3.768, 12.753], [6.088, 2.969, 7.835], [9.652, 4.988, 12.819], [3.918, 11.682, 12.365], [7.64, 13.236, 1.752], [7.098, 6.961, 4.949], [9.366, 3.291, 9.539], [12.884, 2.844, 11.124], [2.468, 1.928, 8.379], [2.476, 8.597, 5.808], [10.983, 1.936, 13.515], [12.045, 4.795, 0.682], [11.482, 7.9, 13.083], [9.714, 0.511, 11.998], [6.023, 5.877, 13.188], [1.94, 4.211, 3.18], [9.804, 13.25, 5.437], [13.937, 9.206, 0.752], [0.615, 11.508, 12.721], [9.347, 0.702, 6.524], [10.611, 11.707, 8.931], [7.09, 3.089, 9.965], [1.911, 12.486, 1.239], [5.831, 2.305, 13.27], [13.423, 14.221, 9.167], [7.64, 12.202, 5.389], [0.035, 13.501, 7.256], [11.4, 11.534, 14.07], [6.499, 0.731, 2.021], [14.275, 5.861, 5.168], [6.392, 4.141, 0.144], [8.347, 8.663, 3.936], [5.825, 8.392, 9.047], [13.335, 0.009, 5.589], [1.285, 6.105, 0.096], [6.154, 12.146, 11.856], [3.438, 4.399, 11.108], [3.303, 9.976, 10.79], [6.249, 14.323, 10.958], [12.399, 3.798, 2.783], [2.249, 6.337, 11.482], [12.014, 5.439, 4.393], [9.27, 6.881, 9.038], [10.858, 10.797, 3.114], [14.524, 8.743, 10.462], [1.217, 13.766, 12.432], [6.212, 11.562, 2.672], [2.058, 2.371, 14.029], [10.296, 1.1, 9.853], [8.6, 5.408, 5.831], [8.869, 6.676, 1.184], [0.623, 14.255, 2.031], [1.787, 2.739, 10.469], [10.961, 10.051, 12.302], [12.499, 12.322, 10.199]]}}, "run_times": ["melt and quench on a learned NEP in LAMMPS, and an anneal on PET-MAD-S 1.6, 6 runs (100 atoms): 1,064 to 1,419 s each on 4 vCPUs (AMD EPYC, Intel Xeon).", "r²SCAN+rVV10 relaxation in VASP, 6 runs (100 atoms): 663 to 2,083 s each on 16 vCPUs (AMD EPYC, Intel Xeon).", "r²SCAN response to a field in VASP, 4 runs (100 atoms): 1,435 to 2,652 s each on 16 vCPUs (AMD EPYC).", "r²SCAN+rVV10 force constants in VASP, 4 runs (100 atoms): 408 to 876 s each on 16 vCPUs (AMD EPYC, Intel Xeon).", "r²SCAN+rVV10 elastic constants in VASP, 6 runs (100 atoms): 804 to 1,569 s each on 16 vCPUs (AMD EPYC, Intel Xeon).", "HSE06 levels in VASP, 4 runs (100 atoms): 183 to 246 s each on 16 vCPUs (AMD EPYC, Intel Xeon).", "r²SCAN optical spectrum in VASP, 4 runs (100 atoms): 616 to 872 s each on 16 vCPUs (AMD EPYC)."]}